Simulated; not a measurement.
{"formula": "BaAgSeF", "space_group": "P4/nmm", "property": "point defect", "of": {"defect": "La on Ba's site"}, "method": {"name": "HSE06 supercell at one k-point, with the atoms held where r²SCAN left them after a search in PBEsol, and corrected for its size", "program": "VASP 6.6.1, with our DFT code for the band gap and the permittivities, and pydefect 0.10.1 for the correction"}, "notes": ["Charges from +1 to −1 were calculated, in a supercell of 48 atoms whose images lie 9.7 Å apart. There, at one mean-value k-point, away from Γ, VASP relaxed eight defect structures with PBEsol, and then, with r²SCAN, the best at each charge that the defect held. A relaxation stops, often at its first step in the second functional, once it is predicted to gain under 4 meV more in the first or 8 meV in the second, and that gain is counted. One that runs out of steps may have up to 50 meV left. The size correction (after Kumagai and Oba) uses a static permittivity of 12.7 to 14.8 by axis.", "Only the nearest neighbours are listed, so longer bonds may be left out.", "The remaining notes are on the crystal's structure and ground state.", "r²SCAN puts Cu's and Ag's filled d levels too high, so such a compound's gap is typically 0.6 to 1.1 eV too narrow, and can close."], "caution": "Some of these results are doubtful; see the notes after them.", "values": {"host_band_gap_eV": 2.27, "stable_charges": null, "transition_levels": [{"charges": "+1/0", "above_valence_band_eV": null, "below_conduction_band_eV": null}]}, "structure": {"origin_choice": 2, "cell": {"a": 4.354, "c": 9.489}, "sites": [["Ag", "2a", 0.75, 0.25, 0], ["Ba", "2c", 0.25, 0.25, 0.3411], ["Se", "2c", 0.25, 0.25, 0.8185], ["F", "2b", 0.75, 0.25, 0.5]], "relaxed_in": "r²SCAN", "starting_structure": "a calculated one from the Materials Project"}, "ground_state": {"method": "r²SCAN", "program": "our DFT code", "energy_above_hull_meV_per_atom": 0, "magnetic_order": "none"}, "notes_on_the_results": {"notes": ["VASP then ran HSE06 on two of the defect's structures and on the perfect cell, with the atoms held. Those are the states that were stable in r²SCAN or might become so, with any other spin that lay lowest in PBEsol but that neither of the two could hold, and the hybrid hasn't tested any other charge. The valence-band top is the perfect cell's highest level, moved by r²SCAN's step from its k-point to the true top, and the gap of 2.3 eV is HSE06's by our DFT code.", "The study in r²SCAN has these doubts. At a charge of 0 the electron settles on La, whose empty 4f levels r²SCAN puts too low, so that charge's energy and levels aren't settled. The hybrid ran only on its structures, so a level beside a charge of 0 isn't settled here either.", "As the Fermi level rises through the gap, the defect's charge seems to go from +1 to 0. (+1/0) is shallow: no deeper state of its electron was found, and a hydrogen-like model with a calculated band mass of 0.34 free-electron masses binds it by roughly 0.023 eV. No negative state was found to be stable in the gap (but no starting structure put a second electron into the first one's distortion).", "Counting from the valence-band top, the study from r²SCAN's energies, in the same gap, has (+1/0) at 2.17 eV. That study's energy at a charge of 0 isn't plain r²SCAN's, whose self-interaction tends to spread a carrier. The trapped electron's energy is taken from its orbital, as calculated in the same structure without that carrier. Not all of that study's levels are settled.", "At a charge of +1, it has 4 F at 2.39 Å and 4 Se at 3.32 to 3.36 Å, where Ba had 4 F at 2.65 Å and 4 Se at 3.43 Å.", "Where La has a partly filled d or f shell, its levels are less sure, since its structures and spins come from semilocal functionals, and a hybrid too can misplace such a shell. At a charge of −1 the extra electrons spread widely from each of the search's usual starting structures that settled in PBEsol, whose conduction band lies too low. So three distorted starting structures were relaxed again at a k-point where that band lies 0.33 eV higher. The lowest structure that kept those electrons localised gave no such state back at the usual k-point, with its atoms held. A DX centre isn't ruled out."], "on_the_method": {"known_error": "Twenty donors' levels were 0.13 eV from measured ones on average, but the eight deeper than 0.1 eV were 0.3 off and the worst 1.2."}}, "run_times": {"this_property": ["Our DFT code, r²SCAN single point (8 atoms, 64 k-points): 11 s on 4 vCPUs (AMD EPYC).", "Our DFT code, HSE06 single point (8 atoms, 64 k-points): 13 s on 16 vCPUs (AMD EPYC).", "Our DFT code, r²SCAN single point with band energies (8 atoms, 147 k-points, bands at 4 k-points): 11 s on 4 vCPUs (AMD EPYC).", "Our DFT code, r²SCAN DFPT Γ-point phonons, permittivity and Born charges with their ground state (8 atoms, 72 k-points, further k-points of its own for the field's response): 31 s on 16 vCPUs (AMD EPYC).", "pydefect, finite-size charge corrections, 12 runs: 2 to 4 s each on 4 vCPUs, summing to 34 s.", "Its runs, timed or not, include those on the perfect crystal, and the semilocal search for the defect's structures."]}}